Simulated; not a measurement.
{"formula": "Fe2Rh4ZnGa", "space_group": "P4/mmm", "property": "plasma frequency and Fermi velocity", "method": {"name": "r²SCAN", "program": "The DFT code and BoltzTraP2 26.3.1", "known_error": "In our tests on 28 metals, its plasma frequencies missed the measured ones by 13% in the median and were mostly too high, most of all in the magnets Fe and FeSn, at 1.7 and 2.6 times the measured."}, "notes": ["BoltzTraP2 interpolated the bands from 450 irreducible k-points. The sums over the Fermi surface are at 300 K, without spin–orbit coupling. The plasma frequency is Drude's, unscreened. All electrons are taken to have one mean free path λ, which isn't calculated. Correlations that make electrons heavier are left out.", "These are the figures of the magnetic order that is given, and can change much with that order.", "The remaining notes are on the crystal's structure and ground state.", "r²SCAN can give a metal moments that are too large, or that the real one lacks, and can choose the wrong order."], "values": {"plasma_frequency_eV": 4.28, "rms_fermi_velocity_1e5_m_per_s": 9.59, "resistivity_times_mean_free_path_1e-16_ohm_m2": 27.4, "lowest_plasma_frequency_eV": 4.26, "highest_plasma_frequency_eV": 4.31, "resistivity_times_mean_free_path_along_best_axis_1e-16_ohm_m2": 27.1, "resistivity_times_mean_free_path_along_worst_axis_1e-16_ohm_m2": 27.5, "spin_polarisation_of_current_percent": 90}, "structure": {"cell": {"a": 4.222, "c": 5.973}, "sites": [["Fe", "1a", 0, 0, 0], ["Fe", "1d", 0.5, 0.5, 0.5], ["Rh", "4i", 0, 0.5, 0.2485], ["Zn", "1b", 0, 0, 0.5], ["Ga", "1c", 0.5, 0.5, 0]], "relaxed_in": "r²SCAN", "starting_structure": "a calculated one from the Open Quantum Materials Database"}, "ground_state": {"method": "r²SCAN", "program": "dft", "energy_above_hull_meV_per_atom": 0, "magnetic_order": "ferromagnetic"}, "notes_on_the_results": {"notes": ["The plasma frequency is 4.26 eV in the ab plane and 4.31 along c, with a root mean square of 4.28.", "The resistivity times λ is 27.5 × 10⁻¹⁶ Ω m² in the ab plane and 27.1 along c, with a harmonic mean of 27.4.", "The mean plasma frequency is 4.17 eV for the majority spin and 0.95 eV for the minority spin, which add in squares. In these sums the two spins have 0.07 and 0.03 states per eV and atom, with root-mean-square velocities of 11.0 and 4.07 × 10⁵ m/s. With one relaxation time, the current's spin polarisation is 90%, in favour of the majority spin."]}, "run_times": {"this_property": ["r²SCAN single point with band energies, 5 runs (8 atoms, 810 k-points, spin-polarised): from 11 s (bands at 75 k-points) to 21 s (bands at 320 k-points) on 16 vCPUs (AMD EPYC), summing to 81 s.", "BoltzTraP2, band interpolation and Boltzmann transport, 3 runs (8 atoms): from 15 s (10 bands, 75 irreducible k-points) to 17 s (11 bands, 450 irreducible k-points) on 4 vCPUs (AMD EPYC), summing to 48 s.", "Together these used 25 vCPU-minutes."]}}